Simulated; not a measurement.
{"formula": "Rb3Sc3ThTe8", "space_group": "R-3m", "property": "lattice thermal conductivity", "of": {"temperature_K": 300}, "method": {"name": "the phonons' Boltzmann equation with three-phonon, four-phonon and isotope scattering, and wave-like tunnelling between branches, on forces from r²SCAN+rVV10", "program": "The DFT code, phono3py 4.13 and FourPhonon 1.3, with our own scripts for the force constants", "known_error": "In our test of r²SCAN near 300 K on 44 crystals that are bonded in three dimensions, it lay typically 13% above single crystals' measured values and 50% above polycrystals', and one in ten was off by a factor of 2."}, "notes": ["The crystal is taken as perfectly ordered, and any mixing of its elements on one kind of site, as in a solid solution, would usually lower the conductivity, and greatly if their masses differ widely.", "The conductivity is a mean over directions, for the perfect lattice as it is at 0 K, whether or not that survives to this temperature.", "The force constants were fitted to the forces in 84 randomly displaced supercells, with Born charges found by perturbation theory with r²SCAN.", "The strongest bonds set the cubic forces' share, which says little of a loosely held atom.", "The carriers' medians are weighted by the heat that each mode carries, and that of the free path needn't be the product of the other two. These medians follow whichever modes still carry the heat, so more scattering can raise them.", "Branches are counted from the lowest at each wavevector.", "The phonons' mesh has 441 wavevectors, and a listed mode's share of the heat is that of all its equivalent wavevectors together. The modes nearest Γ also stand for the longer waves that the mesh misses, so their shares, and those of the lowest frequencies, depend on the mesh.", "Tunnelling between branches is in the conductivity, and is left out of the shares of the heat and of the medians.", "An element's sites are numbered in the order in which the structure lists them.", "Wavevectors q are in the reciprocal axes of the conventional cell.", "The vibrations are calculated without spin–orbit coupling, which can shift them with such heavy atoms.", "The remaining notes are on the crystal's structure and ground state.", "Without spin–orbit coupling, a narrow gap in r²SCAN+rVV10 of a compound of Sb, Te, Hg or Tl can be too wide as well as too narrow.", "With spin–orbit coupling a gap in r²SCAN+rVV10 is usually too narrow, so it needn't be nearer the real one than the gap without."], "structure": {"cell": {"a": 8.616, "c": 25.462}, "sites": [["Rb", "9d", 0.5, 0, 0.5], ["Sc", "9e", 0.5, 0, 0], ["Th", "3a", 0, 0, 0], ["Te", "6c", 0, 0, 0.27], ["Te", "18h", 0.1573, 0.8427, 0.6001]], "relaxed_in": "r²SCAN+rVV10", "starting_structure": "a calculated one from the Alexandria database"}, "values": {"conductivity_W_per_m_K": 1.5, "conductivity_by_axis_W_per_m_K": {"a": 1.7, "b": 1.7, "c": 1.0}, "isotopically_pure_conductivity_W_per_m_K": 1.5, "conductivity_in_100_nm_grains_W_per_m_K": 1.2, "conductivity_by_axis_within_one_100_nm_grain_W_per_m_K": {"a": 1.3, "b": 1.3, "c": 0.84}, "frequency_below_which_heat_is_carried_in_100_nm_grains_cm-1": {"50%": 43, "90%": 137}, "percent_of_heat_by_the_lowest_three_branches_in_100_nm_grains": 49, "lattice_thermal_diffusivity_mm2_per_s": 1.3, "isochoric_heat_capacity_MJ_per_m3_K": 1.11, "heat_carriers": {"median_free_path_nm": 16, "median_speed_km_per_s": 1.5, "median_lifetime_ps": 12, "percent_of_heat_capacity_that_carries_half_the_heat": 2.2}, "frequency_below_which_heat_is_carried_cm-1": {"50%": 37, "90%": 101}, "percent_of_heat_by_frequency_cm-1": {"0 to 20": 19, "20 to 40": 35, "40 to 60": 20, "60 to 80": 9, "80 to 100": 7, "100 to 120": 2, "120 to 140": 1, "140 to 160": 0, "160 to 180": 2, "180 to 200": 3, "over 200": 2}, "percent_of_heat_by_branch": {"1": 15, "2": 19, "3": 24, "4": 3, "5": 4, "6": 3, "7 to 45": 31}, "modes_that_carry_the_most_heat": [{"branch": 3, "at": "q = (1/7, 0, 0)", "equivalent_wavevectors": 6, "frequency_cm-1": 22, "speed_km_per_s": 3.4, "lifetime_ps": 30, "percent_of_heat": 5.5}, {"branch": 1, "at": "q = (0, 1/7, 1/3)", "equivalent_wavevectors": 6, "frequency_cm-1": 13, "speed_km_per_s": 1.7, "lifetime_ps": 110, "percent_of_heat": 3.9}, {"branch": 2, "at": "q = (1/7, 0, 0)", "equivalent_wavevectors": 6, "frequency_cm-1": 13, "speed_km_per_s": 2.1, "lifetime_ps": 46, "percent_of_heat": 3.3}, {"branch": 3, "at": "q = (1/7, 0, 1/3)", "equivalent_wavevectors": 6, "frequency_cm-1": 23, "speed_km_per_s": 2.9, "lifetime_ps": 29, "percent_of_heat": 3.1}, {"branch": 2, "at": "q = (0, 1/7, 1/3)", "equivalent_wavevectors": 6, "frequency_cm-1": 13, "speed_km_per_s": 1.6, "lifetime_ps": 61, "percent_of_heat": 1.9}, {"branch": 3, "at": "q = (0, 0, 1/3)", "equivalent_wavevectors": 2, "frequency_cm-1": 13, "speed_km_per_s": 2.8, "lifetime_ps": 64, "percent_of_heat": 1.8}, {"branch": 3, "at": "q = (1/7, 1/7, 1/3)", "equivalent_wavevectors": 12, "frequency_cm-1": 38, "speed_km_per_s": 2.6, "lifetime_ps": 13, "percent_of_heat": 1.8}, {"branch": 3, "at": "q = (1/7, 1/7, 0)", "equivalent_wavevectors": 6, "frequency_cm-1": 37, "speed_km_per_s": 3.0, "lifetime_ps": 18, "percent_of_heat": 1.8}], "heat_capacity_weighted_anharmonic_linewidth_percent_of_frequency": 2.1, "cubic_forces_at_classical_thermal_displacements_percent_of_harmonic": 21, "four_phonon_percent_of_heat_carrying_phonons_scattering": 8, "tunnelling_percent_of_conductivity": 11}, "ground_state": {"method": "r²SCAN+rVV10", "program": "dft", "energy_above_hull_meV_per_atom": 7, "magnetic_order": "none"}, "notes_on_the_results": {"notes": ["The conductivity would be 8% higher without four-phonon scattering, and unchanged in the relaxation-time approximation.", "Our own correction for the longest sound waves, which phono3py's mesh samples poorly, gives 9% of the conductivity.", "The grains' walls are taken to scatter every phonon. The conductivity in grains includes 0.16 W/(m K) of tunnelling, which was calculated again with the walls' scattering added to the modes' widths. The values by axis within one grain include tunnelling.", "Tunnelling isn't calculated again for the mean values without four-phonon scattering and with one isotope of each element, but is held at 0.16 W/(m K).", "By the fitted force constants, the lowest optical mode at Γ is 39 cm⁻¹, moving the atoms mostly perpendicular to c, with 71% of its kinetic energy on Rb and 27% on Te (27% on Te2); and the lowest mode of the waves that double the cell, at q = (0, 0, 3/2), is 24 cm⁻¹, moving the atoms mostly perpendicular to c, with 65% of its kinetic energy on Te (54% on Te2 and 11% on Te1) and 27% on Th. Under 40 cm⁻¹ the fit can be off by tens of cm⁻¹, and can hide a weak instability. A mode can be low because its atoms are heavy, so these shares needn't show which atom is held most loosely.", "A separate calculation of its harmonic spectrum, by frozen waves, found no imaginary mode at its own wavevectors."]}, "run_times": {"this_property": ["Drawing of randomly displaced supercells: 1 s on 4 vCPUs (AMD EPYC).", "r²SCAN+rVV10 single point, 88 runs: from 7 s (60 atoms, 2 k-points) to 1.9 min (75 atoms, 4 k-points) on 16 vCPUs, summing to 44 min.", "r²SCAN DFPT permittivity and Born charges with their ground state (15 atoms, 50 k-points, further k-points of its own for the field's response): 50 s on 16 vCPUs (AMD EPYC).", "phono3py and FourPhonon, phonon Boltzmann transport with three-phonon scattering and randomly sampled four-phonon processes, after a fit of force constants to given forces (15 atoms, 441 three-phonon q-points): 2.8 min on 16 vCPUs (Intel Xeon).", "Together these used 13 vCPU-hours."]}}